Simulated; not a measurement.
{"material": "amorphous Si₃₈H₂₉C₂₁N₁₂ at 2.510 g/cm³", "family": "covalent amorphous films", "design": {"base": "Si", "second": "H", "second_percent": 29, "third": "N", "third_percent": 12, "fourth": "C", "fourth_percent": 21, "packing": 104}, "nominal_atomic_percent": {"C": 21.0, "H": 29.0, "N": 12.0, "Si": 38.0}, "method": "One cell of this glass, which learned potentials quenched from the melt and DFT then relaxed. One cell's values scatter about the glass's. Springs hindered gas molecules from forming while it was hot, and where there is Si they also hinder any O from bonding to C or H. The density is an input. So fast a quench leaves far more dangling bonds than a real film has, and the composition may really crystallise or unmix. VASP then calculated the cells in r²SCAN+rVV10 at one k-point, without spin. A cell counts as relaxed if no force is over 0.15 eV/Å. A learned potential proposes how the ions follow a strain or a field, and directions in which it slides are pinned. That can leave one cell's modulus a fifth too high. The moduli are Voigt's averages, an upper bound. Neighbours are counted within 0.4 Å of the sum of their covalent radii but not across four-membered rings, and their means are over the atoms other than hydrogen. The mean bond length averages each kind of bond's median, and leaves out bonds to hydrogen. The formation energy is from the elements' crystals and molecules, whose runs had their own cutoff and k-meshes, with no correction. The electrons' responses are plain r²SCAN's. The spectrum is of independent electrons on a finer mesh, with the empty bands raised by HSE06's shift. The index is at 633 nm, from ε∞ in a finite field, with that spectrum's dispersion. A defect's absorption can pull a cell's index below √ε∞.", "check_against_measurements": {"summary": "Against measurements on deposited films, at their measured densities, this method's mean error, and its root-mean-square error in a change, were: Young's modulus 15% high and 31% (9 cases, and 4 with no value); index 31% high and 76% (10 cases, and 7 with no value); dielectric constant κ 4% low and 23% (13 cases, and 1 with no value). Over amorphous materials of all sorts, they were 1% high and 2% for 50 bond lengths, and 1% high and 13% for 53 coordination numbers. The index did no better than predicting no change. No formation energy or thermal conductivity was compared.", "properties": {"Young's modulus": {"bar": "missed, with an error in a change of 31%, against a bar of 22% and 143% for predicting no change", "least_change_taken_as_resolved": "37%"}, "dielectric constant κ": {"bar": "missed, with an error in a change of 23%, against a bar of 15% and 40% for predicting no change", "least_change_taken_as_resolved": "27%"}, "mean bond length": {"bar": "missed, with an error in a change of 2.7% among films, against a bar of 2% and 22% for predicting no change", "least_change_taken_as_resolved": "4%"}, "mean coordination number": {"bar": "missed, with an error in a change of 13% (15% among films), against a bar of 10% and 69% for predicting no change", "least_change_taken_as_resolved": "17%"}}, "failed": {"refractive index": "an error in a change of 76%, against a bar of 3.5% and 18% for predicting no change"}}, "atoms_in_the_cell": {"C": 26, "H": 37, "N": 15, "Si": 48}, "density_g_per_cm3": 2.51, "youngs_modulus_gpa": 194.725, "mean_coordination": 3.843, "mean_bond_length_angstrom": 1.876, "formation_energy_ev_per_atom": -0.156, "pressure_gpa": 0.272, "refractive_index": 2.451, "bulk_modulus_gpa": 110.32, "shear_modulus_gpa": 80.744, "electronic_dielectric_constant": 6.547, "hse06_gap_between_levels_at_gamma_ev": 1.042, "failures": ["It gave no ions' response. The learned potential, which proposes the ions' moves, kept sliding into other minima."], "structure_from_the_learned_potential": {"cubic_cell_side_angstrom": 10.807, "positions_angstrom": {"C": [[1.852, 10.663, 4.461], [9.782, 2.77, 9.804], [2.265, 5.491, 4.974], [7.163, 6.507, 10.105], [4.555, 6.999, 6.214], [6.418, 9.45, 9.933], [2.274, 6.919, 7.909], [6.015, 1.202, 6.436], [4.493, 7.523, 0.517], [6.241, 7.082, 4.304], [0.818, 9.499, 7.503], [10.473, 10.628, 9.875], [8.925, 8.592, 0.832], [4.88, 9.762, 4.672], [7.956, 0.522, 8.298], [9.848, 5.391, 0.766], [1.839, 1.725, 8.67], [4.118, 4.882, 10.186], [2.018, 6.137, 1.597], [0.475, 7.61, 10.215], [4.456, 1.747, 3.54], [4.375, 5.098, 2.633], [5.329, 4.296, 5.335], [8.932, 8.328, 8.511], [6.338, 9.424, 2.221], [3.704, 9.751, 7.228]], "H": [[10.638, 6.207, 3.515], [10.136, 3.49, 7.167], [0.209, 0.105, 10.788], [10.51, 4.399, 4.826], [7.829, 3.463, 0.825], [6.077, 4.049, 7.771], [2.382, 8.818, 0.773], [3.676, 7.911, 10.691], [5.537, 0.654, 0.527], [6.813, 3.971, 9.586], [1.468, 1.51, 1.841], [10.416, 1.066, 7.399], [7.342, 9.381, 6.16], [10.293, 1.243, 5.076], [1.337, 2.765, 0.317], [8.65, 5.794, 4.737], [3.778, 9.971, 1.69], [9.093, 9.207, 6.114], [6.497, 2.702, 8.791], [7.863, 1.645, 2.893], [3.494, 10.295, 8.152], [7.054, 4.651, 3.186], [4.87, 7.662, 8.78], [4.341, 2.205, 8.178], [8.656, 2.228, 6.095], [10.395, 9.638, 4.966], [6.212, 4.721, 0.966], [2.637, 3.3, 2.151], [2.256, 0.474, 0.335], [5.602, 2.661, 10.523], [7.882, 3.98, 5.908], [1.157, 3.467, 6.402], [2.584, 9.09, 9.525], [7.948, 3.648, 8.021], [6.86, 0.621, 3.993], [7.491, 6.755, 2.008], [8.326, 10.792, 5.509]], "N": [[6.635, 9.048, 6.84], [1.415, 2.642, 3.979], [10.542, 7.137, 6.03], [0.721, 8.511, 2.543], [8.207, 0.59, 0.562], [1.216, 4.688, 9.481], [2.057, 8.251, 5.298], [7.292, 6.211, 7.1], [8.912, 8.132, 3.631], [3.242, 4.331, 7.45], [3.344, 2.042, 5.895], [9.952, 2.552, 1.867], [9.55, 5.54, 8.712], [3.5, 7.891, 3.21], [9.899, 10.723, 2.805]], "Si": [[4.609, 8.018, 4.603], [5.18, 0.131, 9.977], [6.068, 4.968, 10.327], [6.362, 7.298, 6.201], [7.903, 1.034, 6.467], [9.862, 9.032, 2.444], [4.206, 3.022, 0.014], [3.848, 5.194, 6.035], [5.839, 5.252, 3.784], [10.051, 8.553, 6.991], [8.956, 1.166, 2.055], [3.074, 2.585, 7.49], [3.804, 5.823, 0.942], [0.862, 2.973, 9.734], [6.728, 4.579, 6.582], [1.479, 6.838, 6.07], [0.525, 5.102, 1.922], [9.353, 3.845, 8.348], [10.782, 0.092, 4.326], [6.233, 1.355, 8.342], [7.523, 9.538, 8.421], [3.805, 7.895, 7.547], [3.036, 1.133, 10.069], [2.114, 9.742, 6.162], [4.977, 2.377, 5.299], [1.992, 8.923, 3.713], [7.248, 8.053, 3.167], [4.124, 3.187, 2.308], [9.023, 0.982, 9.817], [9.276, 3.577, 0.637], [7.43, 9.812, 0.694], [2.694, 1.506, 4.364], [1.386, 7.795, 1.063], [1.105, 3.973, 5.019], [0.533, 0.358, 8.304], [8.419, 6.739, 0.733], [10.749, 5.825, 9.931], [9.677, 6.815, 4.538], [2.738, 5.243, 8.812], [4.566, 8.737, 1.888], [5.85, 7.762, 10.134], [5.62, 0.051, 3.479], [2.906, 6.061, 3.262], [1.522, 8.307, 8.849], [9.89, 8.837, 10.062], [0.827, 2.759, 2.329], [8.22, 6.601, 8.539], [5.225, 10.294, 6.291]]}}, "structure_relaxed_by_dft": {"cubic_cell_side_angstrom": 10.807, "positions_angstrom": {"C": [[1.813, 10.683, 4.401], [9.792, 2.767, 9.81], [2.247, 5.522, 4.966], [7.316, 6.441, 10.25], [4.479, 7.067, 6.277], [6.431, 9.396, 9.951], [2.193, 6.912, 7.883], [6.01, 1.22, 6.432], [4.546, 7.505, 0.506], [6.213, 7.108, 4.34], [0.737, 9.505, 7.465], [10.465, 10.626, 9.878], [8.936, 8.591, 0.87], [4.87, 9.791, 4.67], [7.944, 0.514, 8.307], [9.921, 5.378, 0.814], [1.843, 1.704, 8.631], [4.159, 4.852, 10.171], [2.073, 6.127, 1.558], [0.472, 7.598, 10.222], [4.486, 1.761, 3.512], [4.398, 5.111, 2.633], [5.323, 4.339, 5.353], [8.912, 8.319, 8.539], [6.308, 9.439, 2.236], [3.586, 9.855, 7.175]], "H": [[10.591, 6.222, 3.581], [10.218, 3.472, 7.177], [0.215, 0.108, 10.784], [10.449, 4.407, 4.85], [7.85, 3.489, 0.793], [6.126, 3.969, 7.767], [2.418, 8.778, 0.739], [3.816, 7.888, 10.557], [5.447, 0.639, 0.44], [6.857, 3.947, 9.542], [1.452, 1.437, 1.816], [10.38, 1.11, 7.42], [7.279, 9.377, 6.175], [10.294, 1.362, 4.997], [1.422, 2.583, 0.249], [8.52, 5.915, 4.802], [3.759, 9.976, 1.655], [9.016, 9.157, 6.095], [6.494, 2.678, 8.801], [7.825, 1.67, 2.904], [3.358, 10.386, 8.099], [7.087, 4.675, 3.244], [5.407, 7.123, 8.848], [4.319, 2.215, 8.16], [8.616, 2.253, 6.13], [10.32, 9.762, 5.033], [6.217, 4.605, 0.969], [2.664, 3.307, 2.047], [2.269, 0.484, 0.315], [5.674, 2.64, 10.494], [7.891, 4.029, 5.873], [1.159, 3.463, 6.291], [2.472, 9.176, 9.494], [7.991, 3.607, 7.991], [6.895, 0.607, 4.006], [7.492, 6.754, 2.078], [8.349, 10.787, 5.533]], "N": [[6.578, 9.071, 6.877], [1.444, 2.656, 3.91], [10.497, 7.149, 6.056], [0.719, 8.516, 2.514], [8.18, 0.583, 0.571], [1.231, 4.653, 9.502], [1.987, 8.265, 5.271], [7.247, 6.22, 7.171], [8.89, 8.208, 3.676], [3.232, 4.343, 7.441], [3.342, 2.075, 5.85], [9.948, 2.524, 1.859], [9.576, 5.522, 8.717], [3.495, 7.92, 3.205], [9.865, 10.736, 2.803]], "Si": [[4.564, 8.045, 4.649], [5.14, 0.014, 9.91], [6.149, 4.943, 10.34], [6.293, 7.307, 6.264], [7.896, 1.022, 6.483], [9.856, 9.043, 2.455], [4.28, 2.999, 10.802], [3.82, 5.26, 6.045], [5.847, 5.289, 3.801], [9.998, 8.55, 6.997], [8.921, 1.178, 2.064], [3.043, 2.6, 7.442], [3.828, 5.826, 0.919], [0.875, 2.939, 9.735], [6.737, 4.591, 6.597], [1.442, 6.852, 6.086], [0.609, 5.018, 1.992], [9.393, 3.84, 8.338], [10.757, 0.155, 4.305], [6.205, 1.34, 8.333], [7.501, 9.519, 8.435], [3.821, 8.002, 7.763], [3.04, 1.121, 10.031], [2.058, 9.759, 6.13], [4.978, 2.409, 5.29], [1.973, 8.924, 3.698], [7.227, 8.112, 3.242], [4.148, 3.205, 2.293], [9.012, 0.982, 9.836], [9.315, 3.595, 0.653], [7.42, 9.789, 0.712], [2.698, 1.515, 4.324], [1.403, 7.766, 1.052], [1.075, 4.019, 4.9], [0.507, 0.348, 8.289], [8.506, 6.704, 0.853], [10.765, 5.798, 9.967], [9.629, 6.845, 4.565], [2.729, 5.27, 8.798], [4.548, 8.73, 1.857], [5.937, 7.641, 10.13], [5.639, 0.059, 3.485], [2.885, 6.065, 3.243], [1.474, 8.309, 8.809], [9.886, 8.824, 10.089], [0.856, 2.744, 2.245], [8.227, 6.578, 8.604], [5.148, 10.332, 6.304]]}}, "run_times": ["melt and quenches on learned NEPs in LAMMPS, and an anneal on PET-MAD-S 1.6, 6 runs (123 to 127 atoms): 6,992 to 7,462 s each on 4 vCPUs (AMD EPYC).", "r²SCAN+rVV10 relaxation in VASP, 6 runs (123 to 127 atoms): 202 to 1,159 s each on 16 vCPUs (AMD EPYC, Intel Xeon).", "r²SCAN response to a field in VASP, 4 runs (123 to 127 atoms): 530 to 1,176 s each on 16 vCPUs (AMD EPYC, Intel Xeon).", "r²SCAN+rVV10 force constants in VASP, 3 runs (123 to 127 atoms): 577 to 1,035 s each on 16 vCPUs (AMD EPYC).", "r²SCAN+rVV10 elastic constants in VASP, 6 runs (123 to 127 atoms): 539 to 1,210 s each on 16 vCPUs (AMD EPYC, Intel Xeon).", "HSE06 levels in VASP, 4 runs (123 to 127 atoms): 72 to 136 s each on 16 vCPUs (AMD EPYC, Intel Xeon).", "r²SCAN optical spectrum in VASP, 4 runs (123 to 127 atoms): 389 to 690 s each on 16 vCPUs (AMD EPYC, Intel Xeon).", "r²SCAN+rVV10 force constants in VASP, with no result: 409 s on 16 vCPUs (AMD EPYC)."]}